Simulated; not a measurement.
{"formula": "VF3", "space_group": "C2/c", "property": "effective masses", "method": {"name": "r²SCAN+U without spin–orbit coupling or phonons, as the bare bands' conductivity masses, averaged over each edge's carriers at 300 K", "program": "The DFT code and BoltzTraP2 26.3.1", "known_error": "We have no test on magnets or on bands as narrow as its electrons' and holes', whose masses depend strongly on the functional and the U, and whose real carriers often hop as small polarons."}, "notes": ["A carrier's mass is the harmonic mean over directions.", "The distance to the next band is the least at one k-point, among the states within 0.1 eV of the edge.", "A density-of-states mass is that of one band with both spins which would hold as many carriers.", "The moments are held in their order, which a real crystal may have lost at 300 K. Another order, even of nearly the same energy, can halve or double a heavy mass.", "These masses can depend strongly on the U, and with the same U two codes differed by a quarter in one of our tests. Real carriers in such a crystal may hop as small polarons, which are left out.", "Coordinates of k are in the reciprocal axes of the conventional cell.", "The remaining notes are on the crystal's structure and ground state.", "The crystal's structure is within 0.1 Å of space group R-3c.", "In our tests on five chlorides and bromides, the gap in r²SCAN with a U was up to 1.5 eV too narrow. We have tested no fluoride, whose gap may be several eV too narrow.", "r²SCAN+U can choose the wrong magnetic order, or give one to a crystal that really has none.", "With a U, an order of the d orbitals can distort a crystal far more than it really does."], "caution": "Some of these results are doubtful; see the notes after them.", "values": {"electron_mass_mₑ": 8.8, "electron_masses_by_direction_mₑ": {"at 6° from the normal to the bc plane": 3.9, "along b": 22, "at 6° from c": 25}, "electron_density_of_states_mass_mₑ": 11, "effective_density_of_conduction_states_at_300_K_per_cm3": 9.6e+20, "conduction_bottom_at": "near k = (0.15, 0.27, −0.15)", "distance_to_the_next_conduction_band_of_its_spin_eV": 0.19, "distance_to_the_conduction_bottom_of_the_other_spin_eV": 1.21, "hole_mass_mₑ": 7.8, "hole_masses_by_direction_mₑ": {"along b": 7.0, "at 13° from [10−1]": 7.1, "at 19° from [101]": 9.7}, "hole_density_of_states_mass_mₑ": 6.3, "effective_density_of_valence_states_at_300_K_per_cm3": 4e+20, "valence_top_at": "Γ", "distance_to_the_next_valence_band_of_its_spin_eV": 0.16, "distance_to_the_valence_top_of_the_other_spin_eV": "over 3"}, "structure": {"cell": {"a": 8.758, "b": 5.115, "c": 5.327, "beta": 122.69}, "sites": [["V", "4c", 0.25, 0.25, 0], ["F", "4e", 0, 0.6361, 0.25], ["F", "8f", 0.1937, 0.0658, 0.2527]], "relaxed_in": "r²SCAN+U (U = 1 eV on V)", "starting_structure": "a calculated one from the Open Quantum Materials Database"}, "ground_state": {"method": "r²SCAN+U", "program": "dft", "energy_above_hull_meV_per_atom": 0, "magnetic_order": "ferromagnetic", "kind_of_order_is_decided_in_this_method": false}, "notes_on_the_results": {"notes": ["The conduction band comes within 0.02 eV of its bottom at Γ too.", "Holes, whose edge lies at Γ: 7.05 mₑ along b, 7.08 at 13° from [10−1] and 9.72 at 19° from [101], with a harmonic mean of 7.77. Their density-of-states mass, that of one band with both spins which would hold as many carriers as all their valleys do, is 6.30 mₑ. At the edge's own wavevector, the next band of its spin lies 0.38 eV lower. Among the states within 0.1 eV of the edge, that vertical distance falls to about 0.16 eV. The other spin's edge lies about 3.79 eV lower.", "The gap of these bands, 1.27 eV, is well under HSE06's, 2.90, but HSE06 can overstate the gaps of such compounds, so either may be the nearer.", "The remaining notes are on the crystal's structure and ground state.", "The crystal's relaxation began in space group R-3m with 4 atoms in the primitive cell, and didn't keep that symmetry.", "The magnetic order is undecided, since an order that lay near or below parallel spins in rougher runs has no final run on this structure.", "The gap depends on the magnetic order: on the k-points of the final runs in r²SCAN+U, an order with opposed spins at +11.9 meV per V has a gap about 0.4 eV wider than the given order's."]}, "run_times": {"this_property": ["r²SCAN+U single point with band energies, 6 runs (8 atoms, 384 k-points, spin-polarised): from 9 s (bands at 150 k-points) to 23 s (bands at 320 k-points) on 16 vCPUs (Intel Xeon), summing to 91 s.", "BoltzTraP2, band interpolation and Boltzmann transport (8 atoms, 6 bands, 479 irreducible k-points): 17 s on 4 vCPUs (Intel Xeon).", "Together these used 25 vCPU-minutes."]}}